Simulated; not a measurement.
{"formula": "CsTa3O6(SeO3)2", "space_group": "P-3m1", "property": "relaxed structure and ground state", "method": {"name": "PBEsol", "program": "dft", "in_general": "The crystal is relaxed with density functional theory in a plane-wave PAW code, using PBEsol, a GGA functional, with spin. DFT starts from a learned potential's guess (PET-MAD or PET-OMat) where that lies near the starting structure, and from the starting structure too where the guess goes far. A few collinear magnetic orders are tried wherever a moment survives, and the relaxation keeps the starting symmetry unless such an order lowers it. All this is at 0 K, for perfectly ordered crystals, without zero-point energy, spin–orbit coupling, a Hubbard U or long-range dispersion forces."}, "structure": {"cell": {"a": 5.542, "c": 10.678}, "sites": [["Cs", "1a", 0, 0, 0], ["Ta", "1b", 0, 0, 0.5], ["Ta", "2d", "1/3", "2/3", 0.3007], ["Se", "2d", "1/3", "2/3", 0.7495], ["O", "6i", 0.1658, 0.8342, 0.3918], ["O", "6i", 0.4933, 0.5067, 0.8237]], "relaxed_in": "PBEsol", "starting_structure": "a measured one from the Crystallography Open Database", "before_relaxation": {"space_group": "P-3m1", "cell": {"a": 5.515, "c": 10.571}, "sites": [["Cs", "1a", 0, 0, 0], ["Ta", "1b", 0, 0, 0.5], ["Ta", "2d", "1/3", "2/3", 0.3004], ["Se", "2d", "1/3", "2/3", 0.7527], ["O", "6i", 0.166, 0.834, 0.3913], ["O", "6i", 0.4934, 0.5066, 0.8253]]}}, "values": {"volume_Å3_per_atom": 15.78, "density_g_per_cm3": 6.0, "formation_energy_eV_per_atom": -2.197, "band_gap_eV": 2.63, "least_direct_gap_eV": 2.63, "magnetic_order": "none"}, "measured": ["Measured at an unlisted temperature: a = 5.515 Å and c = 10.571 Å (Cao et al., Inorganic Chemistry, 2015; COD 4343180). The relaxed volume is 2.0% larger. In the measured cell, the relaxed fractional coordinates put every atom within 0.04 Å of its measured place."], "notes_on_the_results": {"notes": ["Relaxed CsTa₃O₆(SeO₃)₂: space group P-3m1, 18 atoms in the primitive cell, 15.78 Å³ per atom, 6.00 g/cm³", "Neighbours: Cs has 12 O at 3.35 Å. Ta1 has 6 O at 1.97 Å [TaO₆ octahedron]. Ta2 has 6 O (3 at 1.88 and 3 at 2.13 Å) [TaO₆ octahedron, uneven bonds, angles 85 to 96°]. Se has 3 O at 1.73 Å [SeO₃ trigonal pyramid]. O1 has 2 Ta at 1.88 and 1.97 Å (175° apart). O2 has 1 Se at 1.73 Å, 1 Ta at 2.13 Å (Se–O–Ta 114°) and 2 Cs at 3.35 Å. The shortest Ta–Ta distance is 3.84 Å.", "Formation energy: −2.197 eV per atom, from bcc Cs (space group Im-3m), bcc Ta (space group Im-3m), trigonal Se (space group P3_121) and O₂ molecules.", "Magnetism: no moments survive from a start with parallel spins.", "Band gap (PBEsol): 2.63 eV, direct, at Γ."]}, "run_times": {"this_calculation": ["PBEsol single point, 2 runs (18 atoms): 10 s (48 k-points, spin-polarised) and 10 s (196 k-points) on 4 vCPUs (Intel Xeon).", "PBEsol relaxation (18 atoms, 48 k-points, 6 steps): 10 s on 4 vCPUs (Intel Xeon).", "PBEsol single point with band energies, 2 runs (18 atoms, 48 k-points): 7 s (bands at 3 k-points) and 15 s (bands at 51 k-points) on 4 vCPUs (Intel Xeon).", "Together these used 3.5 vCPU-minutes."]}}